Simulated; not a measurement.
{"formula": "Sc2ZrZn", "space_group": "P4/mmm", "property": "magnetic moments under pressure", "method": {"name": "r²SCAN, from cells of slightly less and more volume with the shape and atoms relaxed, at 0 K", "program": "dft", "known_error": "In our tests of r²SCAN on three strongly magnetic metals, the net moment's fall with pressure was within 12% of the measured one in two of them, but three times too small in YFe₂, and in 29 crystals whose d ln m/d ln V was 1 or more, another meta-GGA found no magnetic order in half, and typically differed by a factor of two in the rest."}, "caution": "The crystal's structure or ground state is in some doubt; see the notes after the results.", "values": {"log_moment_slope_with_log_volume": 8.83, "hydrostatic_bulk_modulus_GPa": 73.8}, "structure": {"cell": {"a": 3.238, "c": 8.086}, "sites": [["Sc", "2g", 0, 0, 0.2792], ["Zr", "1c", 0.5, 0.5, 0], ["Zn", "1d", 0.5, 0.5, 0.5]], "relaxed_in": "r²SCAN", "starting_structure": "a calculated one from the Alexandria database"}, "ground_state": {"method": "r²SCAN", "program": "dft", "energy_above_hull_meV_per_atom": 33, "magnetic_order": "antiferromagnetic", "kind_of_order_is_decided_in_this_method": false}, "notes_on_the_results": {"notes": ["With 2% less and more volume (steps of 0.02 in ln V), and the shape and atoms relaxed, in the same magnetic order, the pressure changes by +1.51 and −1.44 GPa, which is a bulk modulus of 73.8 GPa. Each 1% of volume changes a by 0.33% and c by 0.33%.", "The integral of the spin density's size, which is 0.15 μB per atom, changes by −21.65% when squeezed and by +13.65% when stretched, so d ln m/d ln V is 8.83.", "The remaining notes are on the crystal's structure and ground state.", "The magnetic order is undecided, since the lowest states are too close to rank with confidence. Only some starts reach its moments, and DFT often gives such a metal moments that the real one lacks, so this one's may not be real."]}, "run_times": {"this_property": ["r²SCAN relaxation in a fixed cell, 5 runs (8 atoms, 512 k-points, spin-polarised): from 16 s to 1.7 min (both of those: 3 steps) on 16 vCPUs, summing to 4.0 min."]}}